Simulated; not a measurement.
{"formula": "Mn3PdAl4", "space_group": "Pmmm", "property": "electric field gradients and quadrupole couplings", "method": {"name": "r²SCAN", "program": "our DFT code", "known_error": "In our tests on 74 crystals, none a known magnet or with a U, 83 quadrupole couplings lay typically 10% from the measured ones, but small ones can be far off, and in four salts with nearly degenerate d orbitals Fe's Mössbauer splittings were mostly 1.6 to 3 times too large."}, "notes": ["The gradients are for atoms at rest. Vzz is the tensor's principal value of largest size. A coupling is the size of eQVzz/h, for the isotope's tabulated quadrupole moment Q (Stone, IAEA, INDC(NDS)-0833, 2021). A site's number counts its element's sites in the structure's order.", "The gradient at Pd is what is left of large parts that cancel. In our repeats of gradients over 0.3 × 10²¹ V/m² that passed our other checks, our DFT code's and VASP's sizes differed by over a quarter at 3 of 36 sites of Pd and 12 of 55 of Pt.", "The gradients are those of the magnetic state, whose order, uneven filling of the orbitals or slight distortion can give a site a gradient or an asymmetry that the structure's symmetry forbids. Where it makes a site's atoms differ, the largest is given. An NQR line leaves out the hyperfine field of that order, which would split it.", "The remaining notes are on the crystal's structure and ground state.", "r²SCAN can give a metal moments that are too large, or that the real one lacks, and can choose the wrong order.", "r²SCAN's large moments on Mn made several metals' volumes over 5% too large in our tests."], "caution": "Some of these results are doubtful; see the notes after them.", "structure": {"cell": {"a": 3.421, "b": 4.029, "c": 8.098}, "sites": [["Mn", "1a", 0, 0, 0], ["Mn", "2r", 0, 0.5, 0.2443], ["Pd", "1c", 0, 0, 0.5], ["Al", "1f", 0.5, 0.5, 0], ["Al", "1h", 0.5, 0.5, 0.5], ["Al", "2s", 0.5, 0, 0.2483]], "relaxed_in": "r²SCAN", "starting_structure": "a calculated one from the Alexandria database"}, "values": {"sites": {"Mn1": {"Vzz_1e21_V_per_m2": 6.54, "asymmetry": 0.23, "isotope": "55Mn", "quadrupole_coupling_size_MHz": 52.2, "highest_NQR_line_MHz": 15.5}, "Mn2": {"Vzz_1e21_V_per_m2": 2.12, "asymmetry": 0.04, "isotope": "55Mn", "quadrupole_coupling_size_MHz": 16.9, "highest_NQR_line_MHz": 5.06}, "Pd": {"Vzz_1e21_V_per_m2": 9.43, "asymmetry": 0.28, "isotope": "105Pd", "quadrupole_coupling_size_MHz": 151, "highest_NQR_line_MHz": 44.5}, "Al1": {"Vzz_1e21_V_per_m2": -0.97, "asymmetry": 0.4, "Vzz_axis": "along a", "isotope": "27Al", "quadrupole_coupling_size_MHz": 3.42, "highest_NQR_line_MHz": 0.997}, "Al2": {"Vzz_1e21_V_per_m2": -0.71, "asymmetry": 0.15, "Vzz_axis": "along c", "isotope": "27Al", "quadrupole_coupling_size_MHz": 2.5, "highest_NQR_line_MHz": 0.748}, "Al3": {"Vzz_1e21_V_per_m2": 0.65, "asymmetry": 0.1, "Vzz_axis": "along c", "isotope": "27Al", "quadrupole_coupling_size_MHz": 2.31, "highest_NQR_line_MHz": 0.693}}}, "ground_state": {"method": "r²SCAN", "program": "our DFT code", "energy_above_hull_meV_per_atom": 38, "magnetic_order": "antiferromagnetic"}, "notes_on_the_results": {"notes": ["By Löwdin's projections, Al1's p orbital along the axis of Vzz holds 0.92 electrons, and the two across it 0.82 each on average; Al2's p orbital along the axis of Vzz holds 0.85 electrons, and the two across it 0.80 each on average; Al3's p orbital along the axis of Vzz holds 0.79 electrons, and the two across it 0.85 each on average. These counts move charge from anions to cations, so they compare only between sites with like neighbours, and to about 0.03 electron. In our tests an imbalance of under 0.2 electron followed the gradient poorly.", "At Mn1, Mn2 and Pd, a coarser mesh of k-points may change the gradient by up to a quarter, or by 0.04 × 10²¹ V/m² where it is small."]}, "run_times": {"this_property": ["Our DFT code, r²SCAN single point with electric field gradients, 2 runs (16 atoms, spin-polarised): 49 s (360 k-points) and 68 s (840 k-points) on 16 vCPUs (AMD EPYC).", "Our DFT code, r²SCAN single point (16 atoms, 360 k-points, spin-polarised): 60 s on 16 vCPUs (AMD EPYC).", "Together these used 47 vCPU-minutes."]}}